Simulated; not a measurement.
{"formula": "Cu2BeSiSe4", "space_group": "I-42m", "property": "surface energy and band edges", "of": {"face": "(1 0 1)", "termination": "half a plane of Be, with Se at 0.62 Å beneath it as cut"}, "method": {"name": "r²SCAN on a slab, with HSE06 for the band edges that are marked so", "program": "dft", "known_error": "In our tests on ten faces, ionisation energies were on average 0.4 eV off in HSE06 and 0.8 in r²SCAN, and up to 1.1 and 1.7 too low (MgO), and seven faces' affinities 0.3 and 0.4 eV off on average, and up to 0.9 and 1.2; the surface energy is untested."}, "notes": ["The cut leaves half of one plane on each side, and a face that ends in a whole plane can have very different values.", "The cut breaks 6.1 Be–Se (2.28 Å) and 6.1 Cu–Se (2.38 Å) bonds per nm², for the two new faces together.", "The slab is bare and stoichiometric. A learned potential (PET-OMat) chose its cut and starting positions, from which r²SCAN relaxed it, with its middle held. A reconstruction may have been missed.", "The remaining notes are on the crystal's structure and ground state.", "Another structure of this formula, one from our own calculations in space group I-4, lies 34 meV per atom below the crystal.", "r²SCAN puts Cu's and Ag's filled d levels too high, so such a compound's gap is typically 0.6 to 1.1 eV too narrow, and can close."], "caution": "Some of these results are doubtful; see the notes after them.", "structure": {"cell": {"a": 5.312, "c": 11.176}, "sites": [["Cu", "4d", 0, 0.5, 0.25], ["Be", "2a", 0, 0, 0], ["Si", "2b", 0, 0, 0.5], ["Se", "8i", 0.247, 0.247, 0.1187]], "relaxed_in": "r²SCAN", "starting_structure": "a calculated one, made by putting other elements into a structure from the Materials Project or the Crystallography Open Database and relaxing it with the learned potential PET-OMat", "slab": {"atoms": 80, "thickness_A": 24.0, "surface_cell": {"a": 5.31, "b": 12.37, "gamma": 90.0}}}, "values": {"surface_energy_J_per_m2": 0.5, "ionisation_energy_eV": 5.28, "electron_affinity_eV": 4.28, "ionisation_energy_hse06_eV": 5.86, "electron_affinity_hse06_eV": 4.16, "gap_at_face_eV": 1.0, "tensile_surface_stress_averaged_over_directions_N_per_m": -0.3, "outer_atoms_move_out_from_slab_middle_A": {"Be": -2.13}}, "ground_state": {"method": "r²SCAN", "program": "dft", "energy_above_hull_meV_per_atom": 37, "magnetic_order": "none"}, "notes_on_the_results": {"notes": ["Relaxing forms new Be–Se bonds of 2.40 Å in place of severed ones.", "It moves Be atoms by up to 2.4 Å, so the values are of a face that has rearranged, and may no longer end as it was cut.", "Another cut of this face gives 0.42 J/m², as the mean of its two sides."]}, "run_times": {"this_property": ["The learned potential PET-OMat, first guess at the structure, which DFT may not use (8 atoms): 10 s on 4 vCPUs (AMD EPYC).", "The learned potential PET-OMat, screening and relaxations of candidate slabs, 3 runs (at most 128 atoms): from 45 s (1 face) to 3.9 min (13 faces) on 16 vCPUs, summing to 5.7 min.", "r²SCAN relaxation in a fixed cell, 7 runs (cell with vacuum): from 20 s (32 atoms, 16 k-points, 2 steps) to 1.9 min (80 atoms, 8 k-points, 7 steps) on 16 vCPUs (AMD EPYC), summing to 8.5 min.", "r²SCAN single point, 8 runs (cell with vacuum): from 18 s (48 atoms, 4 k-points) to 73 s (72 atoms, 12 k-points) on 16 vCPUs (AMD EPYC), summing to 5.9 min.", "r²SCAN single point, 5 runs: from 20 s (24 atoms, 9 k-points, cell with vacuum) to 41 s (32 atoms, 16 k-points, cell with vacuum) on 4 vCPUs (AMD EPYC), summing to 2.6 min.", "r²SCAN single point, 3 runs: from 6 s (8 atoms, 80 k-points) to 37 s (8 atoms, 216 k-points) on 4 vCPUs, summing to 66 s.", "r²SCAN single point (48 atoms, 6 k-points, cell with vacuum): 54 s on 16 vCPUs (Intel Xeon).", "r²SCAN single point with band energies, 4 runs (cell with vacuum): from 40 s (32 atoms, 16 k-points, bands at 28 k-points) to 3.4 min (80 atoms, 8 k-points, bands at 18 k-points) on 16 vCPUs (AMD EPYC), summing to 9.9 min.", "r²SCAN single point with band energies, 2 runs (8 atoms, bands at 1 k-point): 8 s (75 k-points) and 9 s (5×5×5 k-mesh) on 4 vCPUs (AMD EPYC).", "HSE06 single point with band energies (8 atoms, 5×5×5 k-mesh, bands at 5 k-points): 23 s on 16 vCPUs (AMD EPYC).", "HSE06 single point, 4 runs (cell with vacuum): from 33 s (24 atoms, 9 k-points) to 6.2 min (48 atoms, 8 k-points) on 16 vCPUs (AMD EPYC), summing to 9.6 min.", "r²SCAN relaxation in a fixed cell (48 atoms, 6 k-points, cell with vacuum, 5 steps): 52 s on 16 vCPUs (AMD EPYC).", "Together these used 11 vCPU-hours.", "These runs were for 4 cuts of its faces together."]}}